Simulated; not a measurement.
{"formula": "Sc2Mn4Al3C3", "space_group": "C2/c", "property": "magnetic ground state among collinear orders", "method": {"name": "r²SCAN", "program": "dft", "known_error": "On metals of V to Ni other than oxides and halides in our tests, it told rightly whether a magnet has a net moment or is an antiferromagnet in 82 of 96, made strong magnets' net moments 14% too large on average, and gave moments to 13 of 22 that have no magnetic order. Its competing phases and elements may have used any of our builds. Put on one zero, their energies agreed within 0.13 meV per atom in nine of ten, but about one magnetic run in fifty ended in another state."}, "notes": ["The moments are spins alone, and a site's is that within a sphere whose radius is about 0.4 of its atom's shortest bond.", "A label such as Mn1 counts that element's sites, in the structure's order.", "The polarisation is averaged over about 0.1 eV.", "Moments that are too large can reverse the polarisation's sign, as they do in iron.", "In our tests r²SCAN made most magnetic metals' net moments too large, a few by over half. A weak moment can be several times too large, and even a large one may not be real."], "caution": "Some of these results are doubtful; see the notes after them.", "values": {"magnetic_order": "ferrimagnetic", "kind_of_order_is_decided_in_this_method": false, "net_moment_μB_per_formula_unit": 1.42, "magnetisation_T": 0.11, "site_moments_μB": {"Sc": [0.04, 0.0], "Mn1": [2.25, -1.6], "Mn2": [2.26, -1.58]}, "spin_polarisation_at_fermi_level_percent": 12, "list_of_orders": [{"order": "the ground state's order (spins opposed in all of the Mn1–Mn2 pairs at 2.63 Å, all of the Mn2–Mn2 pairs at 2.65 Å and all of the Mn1–Mn2 pairs at 4.44 Å)", "energy_meV_per_magnetic_atom": -13.8}, {"order": "spins opposed in half of the Mn1–Mn2 pairs at 2.63 Å, half of the Mn2–Mn2 pairs at 2.65 Å and half of the Mn1–Mn2 pairs at 4.44 Å", "energy_meV_per_magnetic_atom": -7.2}, {"order": "spins opposed in none of the Mn1–Mn2 pairs at 2.63 Å, all of the Mn2–Mn2 pairs at 2.65 Å and all of the Mn1–Mn2 pairs at 4.44 Å", "energy_meV_per_magnetic_atom": -6.3}, {"order": "parallel spins (2.3 μB on Mn)", "energy_meV_per_magnetic_atom": 0}]}, "structure": {"cell": {"a": 9.027, "b": 5.217, "c": 13.11, "beta": 103.46}, "sites": [["Sc", "8f", 0.0428, 0.0813, 0.8871], ["Mn", "8f", 0.1083, 0.4072, 0.075], ["Mn", "8f", 0.2298, 0.4209, 0.425], ["Al", "4e", 0, 0.4266, 0.25], ["Al", "8f", 0.2443, 0.1591, 0.2504], ["C", "4c", 0.25, 0.25, 0], ["C", "8f", 0.0882, 0.2648, 0.4998]], "relaxed_in": "r²SCAN", "starting_structure": "a calculated one from the Open Quantum Materials Database"}, "ground_state": {"method": "r²SCAN", "program": "dft", "energy_above_hull_meV_per_atom": 11}, "notes_on_the_results": {"notes": ["By their coarse meshes of k-points, the list's energies can be several meV off.", "The magnetic order is undecided, since the runs disagree on how the lowest states rank. One of them has a net moment of 5.8 μB per formula unit, and the values are for another. Spins are opposed in all of the Mn1–Mn1 pairs at 2.62 Å and in all of the Mn2–Mn2 pairs at 2.62 Å.", "This is the lowest state found from 61 collinear starts. The list's distances and energies, per Mn, are from rougher runs with fewer k-points, on the structure relaxed from parallel spins. With the two compared states relaxed and with the full k-points, this state lies 40 meV per Mn below parallel spins. The list leaves out further states, from +1.4 up.", "In its magnetic order, a distortion shifts atoms by up to 0.05 Å, which is averaged out in the structure that is given."]}}